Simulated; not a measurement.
{"formula": "C14H15NO2", "space_group": "Aea2", "property": "refractive index and optical absorption", "method": {"name": "r²SCAN+rVV10 by independent particles, moved to HSE06's gap, without excitons, local fields, phonons or spin–orbit coupling", "program": "dft", "known_error": "In our tests on three crystals of molecules or rare-gas atoms the refractive index was 6 to 9% too high, partly because their relaxed cells are denser than the measured ones."}, "notes": ["Local fields, which are strong in a molecule or a molecular ion, would lower the index most along its bonds, and can halve the birefringence, though they hardly changed a carbonate's.", "The onsets rest on HSE06's gap, which is too narrow in such crystals, and leave out excitons, which lower a real edge and so take back much of that error, or reverse it. In our two tests, that gap lay 0.3 and 0.4 eV above the measured edge of absorption.", "The remaining notes are on the crystal's structure and ground state.", "In a crystal of molecules, the gap in r²SCAN+rVV10 was typically 35 to 45% narrower than by G₀W₀ in our tests."], "values": {"refractive_index_at_long_wavelengths": 1.79, "electronic_permittivity": 3.21, "refractive_index_at_589_nm": 1.86, "refractive_index_at_589_nm_by_polarisation": {"along a": 1.63, "along b": 2.07, "along c": 1.85}, "birefringence_at_long_wavelengths": 0.371, "birefringence_at_589_nm": 0.441, "abbe_number": 15, "onset_of_direct_absorption_at_1_per_μm_eV": 3.42, "onset_above_band_gap_eV": 0.04, "onset_of_direct_absorption_at_10_per_μm_eV": 3.93, "direct_absorption_at_589_nm_per_μm": 0, "efficiency_of_an_ideal_solar_cell_0.5_μm_thick_by_direct_absorption_percent": 1.6}, "structure": {"cell": {"a": 7.049, "b": 26.672, "c": 6.025}, "sites": [["C", "8b", 0.0026, 0.1436, 0], ["C", "8b", 0.0055, 0.0469, 0.1832], ["C", "8b", 0.0792, 0.444, 0.4774], ["C", "8b", 0.0817, 0.3961, 0.3861], ["C", "8b", 0.0931, 0.2968, 0.2286], ["C", "8b", 0.0888, 0.1347, 0.2048], ["C", "8b", 0.0902, 0.087, 0.2953], ["H", "4a", 0, 0, 0.4532], ["H", "8b", 0.0428, 0.3192, 0.0882], ["H", "8b", 0.0688, 0.2574, 0.1943], ["H", "8b", 0.1488, 0.4744, 0.3894], ["H", "8b", 0.1511, 0.3904, 0.2278], ["H", "8b", 0.1579, 0.1656, 0.2897], ["H", "8b", 0.158, 0.0807, 0.4546], ["H", "8b", 0.2446, 0.3039, 0.2523], ["O", "8b", 0.0107, 0.1918, 0.9248], ["N", "4a", 0, 0, 0.2859]], "relaxed_in": "r²SCAN+rVV10", "starting_structure": "a measured one from the Crystallography Open Database"}, "ground_state": {"method": "r²SCAN+rVV10", "program": "dft", "energy_above_hull_meV_per_atom": 200, "magnetic_order": "none"}, "notes_on_the_results": {"notes": ["Every transition is moved up by 0.76 eV, which makes the least direct gap 3.38 eV, as in HSE06. That is also its band gap.", "The transition across r²SCAN+rVV10's least direct gap, at Γ, is weak: its Kane energy 2|p|²/m is 0.08 eV, as a mean over polarisations (0.24 along a, 0.00 along b and 0.00 along c). The first transition at that point whose mean Kane energy is 1 eV or more lies 1.09 eV higher.", "Some polarisation reaches 1 per μm at 3.38 eV, and at 3.88 eV all of them do, a spread of 0.49 eV. By axis, it is first reached at 3.38 eV along a, 3.44 eV along b and 3.88 eV along c.", "Up to 10 eV, the mean ε₂, smoothed by 0.1 eV, has peaks of 4.1 at 4.4 eV, 1.5 at 5.2 eV, 3.6 at 6.3 eV and 2.2 at 7.2 eV.", "The remaining notes are on the crystal's structure and ground state.", "Its volume ends 7% smaller than in the measured structure from which it began. The calculation leaves out thermal and zero-point expansion."]}, "run_times": {"this_property": ["HSE06 single point with band energies (64 atoms, 36 k-points, bands at 3 k-points): 62 s on 32 vCPUs (Intel Xeon).", "r²SCAN+rVV10 single point with independent-particle optics (64 atoms, 36 k-points, 233 bands, k·p interpolation between the k-points): 32 s on 16 vCPUs (AMD EPYC).", "r²SCAN+rVV10 single point with independent-particle optics (64 atoms, 36 k-points, 1 k-point for the optics, 87 empty bands): 32 s on 16 vCPUs (AMD EPYC).", "Together these used 50 vCPU-minutes."]}}